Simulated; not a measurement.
{"formula": "KFeZrSe3", "space_group": "P2_1/m", "property": "relaxed structure and formation energy", "method": {"name": "r²SCAN+rVV10", "program": "dft"}, "notes": ["A learned potential took the relaxation's first steps, and DFT finished it. No distortion of lower symmetry was looked for, except any that an order of spins or orbitals brings, so the crystal may be unstable against one.", "The hull is built from a list of measured and predicted phases of these elements, in the same method. Most of those were relaxed by a learned potential and then loosely by DFT, which in a few left the potential's cell as it was.", "In our tests the cohesive energies of 22 transition metals missed by 0.4 eV per atom on average, and a compound carries its elements' errors in proportion.", "A label such as Se1 counts that element's sites, in the structure's order.", "Our list of phases has no other structure of this formula, so none was compared.", "Its gap is called direct or indirect in the zone of the magnetic cell, which is twice as large as the crystal's primitive cell and folds its bands.", "r²SCAN's large moments can open a gap in a chalcogenide or pnictide of Fe, Co or Ni that is really a metal, as FeSe is, though a real gap may also be over twice as wide.", "r²SCAN+rVV10 can choose the wrong magnetic order, or give one to a crystal that really has none."], "structure": {"cell": {"a": 8.693, "b": 3.871, "c": 9.543, "beta": 112.06}, "sites": [["K", "2e", 0.2293, 0.25, 0.2502], ["Fe", "2e", 0.0947, 0.25, 0.6136], ["Zr", "2e", 0.6946, 0.25, 0.1609], ["Se", "2e", 0.1046, 0.25, 0.8706], ["Se", "2e", 0.5321, 0.25, 0.8488], ["Se", "2e", 0.7868, 0.25, 0.4691]], "relaxed_in": "r²SCAN+rVV10", "before_relaxation": {"source": "a calculated one from the Alexandria database", "space_group": "P2_1/m", "cell": {"a": 9.001, "b": 3.827, "c": 9.635, "beta": 112.71}, "sites": [["K", "2e", 0.2177, 0.25, 0.2461], ["Fe", "2e", 0.0715, 0.25, 0.5919], ["Zr", "2e", 0.6838, 0.25, 0.1645], ["Se", "2e", 0.1138, 0.25, 0.8585], ["Se", "2e", 0.5406, 0.25, 0.851], ["Se", "2e", 0.7771, 0.25, 0.4655]]}}, "values": {"formation_energy_eV_per_atom": -1.262, "energy_above_hull_meV_per_atom": 0, "cohesive_energy_eV_per_atom": 4.58, "band_gap_eV": 0.25, "gap_is_direct": false, "least_direct_gap_eV": 0.33, "density_g_per_cm3": 4.72, "volume_Å3_per_atom": 24.8, "magnetic_order": "antiferromagnetic", "kind_of_order_is_decided_in_this_method": true, "net_moment_μB_per_formula_unit": 0.0, "dimensions_of_bonding": 3, "is_polar": false, "nearest_neighbours_Å": {"Fe–Se": 2.42, "Zr–Se": 2.7, "K–Se": 3.23}, "neighbours": {"K": "7 Se at 3.23 to 3.37 Å", "Fe": "4 Se (1 at 2.42, 2 at 2.46 and 1 at 2.51 Å), 2 Fe at 2.91 Å and 2 Zr at 2.96 Å [FeSe₄ tetrahedron, angles 100 to 118°]", "Zr": "6 Se (2 at 2.70, 3 at 2.74 and 1 at 2.78 Å) and 2 Fe at 2.96 Å [ZrSe₆ octahedron, angles 84 to 100°]", "Se1": "1 Fe at 2.42 Å, 2 Zr at 2.70 Å and 3 K (2 at 3.31 and 1 at 3.37 Å)", "Se2": "3 Zr (2 at 2.74 and 1 at 2.78 Å) and 2 K at 3.23 Å", "Se3": "3 Fe (2 at 2.46 and 1 at 2.51 Å), 1 Zr at 2.74 Å and 2 K at 3.35 Å"}, "shortest_distances_of_other_pairs_Å": {"K–K": 3.87, "Zr–Zr": 3.87}, "lowest_mixture_of_other_formulas": [{"formula": "KZr2Se4", "space_group": "P2_1/m", "share_of_atoms": 0.5, "formation_energy_eV_per_atom": -1.635, "structure_is_from": "our own calculations"}, {"formula": "KFe2Se3", "space_group": "Cmcm", "share_of_atoms": 0.286, "formation_energy_eV_per_atom": -0.758, "structure_is_from": "the Materials Project"}, {"formula": "K2ZrSe3", "space_group": "C2/m", "share_of_atoms": 0.143, "formation_energy_eV_per_atom": -1.59, "structure_is_by_analogy": true}, {"formula": "Fe", "share_of_atoms": 0.071}], "energy_above_that_mixture_meV_per_atom": -1}, "notes_on_the_results": {"notes": ["Through its 4 Se, Fe shares edges with 2 Fe and 2 Zr, and corners with 2 Fe (Fe–Se–Fe 104°) and 1 Zr. Through its 6 Se, Zr shares edges with 2 Fe and 4 Zr, and a corner with 1 Fe. That count leaves out K.", "The formation energy is relative to bcc K, ferromagnetic bcc Fe, ω-Zr (lower in r²SCAN+rVV10 than its usual form) and trigonal Se."], "on_the_method": {"known_error": "On compounds with a large volume per atom in our tests, it missed measured formation enthalpies by 0.06 eV per atom and volumes by 1.7% on average. Its competing phases and elements may have used any of our builds. Put on one zero, their energies agreed within 0.13 meV per atom in nine of ten, but about one magnetic run in fifty ended in another state."}}, "run_times": {"relaxation_and_ground_state": ["The learned potential PET-OMat, first guess at the structure, which DFT may not use (12 atoms): 11 s on 4 vCPUs (AMD EPYC).", "r²SCAN+rVV10 single point (12 atoms, 36 k-points, spin-polarised): 30 s on 4 vCPUs (Intel Xeon).", "r²SCAN+rVV10 single point, 26 runs: from 5 s (12 atoms, 120 k-points, light settings) to 1.8 min (24 atoms, 60 k-points, spin-polarised, light settings) on 16 vCPUs (Intel Xeon), summing to 15 min.", "r²SCAN+rVV10 relaxation, 4 runs (spin-polarised): from 37 s (24 atoms, 80 k-points, 7 steps) to 73 s (12 atoms, 120 k-points, 7 steps) on 16 vCPUs, summing to 3.7 min.", "r²SCAN+rVV10 single point with band energies, 3 runs (24 atoms, 80 k-points, spin-polarised): from 18 s (bands at 10 k-points) to 2.5 min (bands at 78 k-points) on 16 vCPUs, summing to 4.6 min.", "Together these used 6.1 vCPU-hours."]}}